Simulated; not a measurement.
{"formula": "CaLaNi4Sn2", "space_group": "P-6m2", "property": "Bader charges", "method": {"name": "r²SCAN, with Bader's analysis of the density", "program": "our DFT code", "known_error": "In our tests on over 100 crystals, our DFT code's and VASP's mean charges of an element differed by 0.01 e in the median, and by about 0.3 e at most, in perchlorates, where our DFT code's match a calculation with all the electrons."}, "notes": ["A Bader charge is not an oxidation state: in a salt it's usually smaller, and in an alloy it also counts how the atoms share the space.", "Our own script averages the atoms' charges, and gives any maximum of the density on a bond between two like atoms of a non-metal or metalloid to those atoms.", "Electrons between the atoms, as in an electride, count as an atom's unless the density has a maximum there.", "The values leave out spin–orbit coupling."], "values": {"mean_charges_e": {"Ca": 1.4, "La": 1.47, "Ni": -0.59, "Sn": -0.26}, "mean_basin_volumes_Å3": {"Ca": 14.7, "La": 23.2, "Ni": 17.6, "Sn": 25.4}}, "structure": {"cell": {"a": 4.353, "c": 9.687}, "sites": [["Ca", "1a", 0, 0, 0], ["La", "1d", "1/3", "2/3", 0.5], ["Ni", "2g", 0, 0, 0.2938], ["Ni", "2h", "1/3", "2/3", 0.2112], ["Sn", "2i", "2/3", "1/3", 0.2414]], "relaxed_in": "r²SCAN", "starting_structure": "a calculated one from the Open Quantum Materials Database"}, "ground_state": {"method": "r²SCAN", "program": "our DFT code", "energy_above_hull_meV_per_atom": 62, "magnetic_order": "none"}, "run_times": {"this_property": ["Our DFT code, r²SCAN single point with Bader charges (8 atoms, 720 k-points): 39 s on 4 vCPUs (AMD EPYC)."]}}